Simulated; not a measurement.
{"formula": "SrMg2RuGa", "space_group": "P4/mmm", "property": "orbital make-up of the electronic states", "method": {"name": "r²SCAN, with Löwdin's projections of the states", "program": "our DFT code", "known_error": "In our tests on 61 crystals, our DFT code and VASP agreed within 0.05 eV on a centre and 1 point on a share nine times in ten, but another choice of orbitals often changes a share by 10 to 60% of itself, and typically moves a centre by 0.1 eV, or by 0.3 for an early metal's d and 0.7 for a metal's p."}, "notes": ["Our DFT code projects the states on free atoms' orbitals, made orthogonal by Löwdin's method, and our own script averages over energy, so counts and shares are approximate.", "A shell's centre is the mean energy of the middle 80% of its filled states, over all its element's atoms, and its marks are the means around their 10% and 90% points. Its count includes its share of the bonds, so a formally empty shell has one too.", "Energies are from the Fermi level, and states are counted down to −12 eV, or −17 for Ga 4s and Ga 4p. A shell may have gaps between its marks, so its centre is a mean and needn't be a level. Weight in a distant band can pull a mark far out, and the centre too.", "Densities of states are of both spins, and are converged to about 5%, except beside narrow peaks and in dips. Those at the Fermi level are averaged over about 0.1 eV, so beside a steep edge they take in its tail.", "The rest of the states lies in shells that aren't named, such as most elements' outer s, or in no orbital, as between the atoms. Most metals' empty p shells aren't projected on, so their neighbours' counts and shares take in part of that weight.", "The empty d shell of Sr is projected on for the shares, and not for the counts.", "The d shell of Sr is wide enough to take in part of the neighbours' states, so its weight at the Fermi level can be too high."], "values": {"filled_shells": {"Ru 4d": {"electrons_per_atom": 8.1, "centre_eV": -1.8, "lower_mark_eV": -2.8, "upper_mark_eV": -1.1}, "Ga 4s": {"electrons_per_atom": 1.5, "centre_eV": -5.91, "lower_mark_eV": -6.9, "upper_mark_eV": -3.1}, "Ga 4p": {"electrons_per_atom": 2.8, "centre_eV": -1.96, "lower_mark_eV": -3.6, "upper_mark_eV": -0.3}}, "states_at_the_fermi_level_per_eV_per_atom": 0.32, "mean_states_per_eV_per_atom_in_ranges_from_the_fermi_level": {"−1.5 to 0 eV": 0.65, "−0.3 to 0 eV": 0.45, "0 to 0.3 eV": 0.28, "0 to 1.5 eV": 0.4}, "shares_at_the_fermi_level_percent": {"Ga 4p": 31, "Sr 4d": 22, "Ru 4d": 20, "Ga 4s": 1, "the rest": 26}, "states_at_the_fermi_level_per_eV_per_atom_of_its_element": {"Sr 4d": 0.35, "Ru 4d": 0.32, "Ga 4s": 0.011, "Ga 4p": 0.49}}, "structure": {"cell": {"a": 4.992, "c": 4.849}, "sites": [["Sr", "1a", 0, 0, 0], ["Mg", "2e", 0, 0.5, 0.5], ["Ru", "1d", 0.5, 0.5, 0.5], ["Ga", "1c", 0.5, 0.5, 0]], "relaxed_in": "r²SCAN", "starting_structure": "a calculated one from the Alexandria database"}, "ground_state": {"method": "r²SCAN", "program": "our DFT code", "energy_above_hull_meV_per_atom": 80, "magnetic_order": "none"}, "notes_on_the_results": {"notes": ["Within 1.5 eV of the Fermi level the density of states, per eV and atom and averaged over about 0.1 eV, is highest (1.79) at −1.45 eV. It stays above half of that from −2.38 to −1.23 eV, which reaches beyond those 1.5 eV. Within 1.5 eV of the Fermi level it is lowest (0.21) at +1.45 eV."]}, "run_times": {"this_property": ["Our DFT code, r²SCAN single point with density of states, 2 runs (5 atoms, 392 k-points, 2,366-point k-mesh for the density of states): 47 to 48 s each on 4 vCPUs (Intel Xeon).", "Of these, the runs added for the analysis of the shells (methods run: r²SCAN) used 3.2 vCPU-minutes.", "Of these, the runs added for the analysis of the Fermi level (methods run: r²SCAN) used 3.1 vCPU-minutes.", "A calculation may also rest on runs that weren't added for it."]}}